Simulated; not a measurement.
{"formula": "Yb6NpO12", "space_group": "R-3", "property": "effective masses", "method": {"name": "r²SCAN without spin–orbit coupling or phonons, as the bare bands' conductivity masses, averaged over each edge's carriers at 300 K", "program": "The DFT code and BoltzTraP2 26.3.1"}, "notes": ["A carrier's mass is the harmonic mean over directions.", "The distance to the next band is the least at one k-point, among the states within 0.1 eV of the edge.", "A density-of-states mass is that of one band with both spins which would hold as many carriers.", "The moments are held in their order, which a real crystal may have lost at 300 K. Another order, even of nearly the same energy, can halve or double a heavy mass.", "In reality an actinide's 5f bands are much changed by spin–orbit coupling and by correlation, which are left out, so the figures for any edge that is made of them are only a rough guide.", "Coordinates of k are in the reciprocal axes of the conventional cell.", "The remaining notes are on the crystal's structure and ground state.", "r²SCAN binds trivalent Yb too weakly, by about 0.6 eV for each Yb atom beyond its usual error, and divalent YbCl₂ by 0.4, in our tests against measurement. It also puts Yb's filled 4f levels too high, which narrows the gap of a compound of divalent Yb or closes it.", "A partly filled 5f shell has several states in r²SCAN, and a calculation can end in one that is up to 0.1 eV per atom above the lowest, with another gap and another ranking of the magnetic orders.", "The ground state's moments on neptunium are the spins alone, without the orbital moments that spin–orbit coupling brings. The real moments on neptunium, and their order, may be quite different, or they may vanish.", "r²SCAN puts the filled 5f levels of neptunium too high and the empty ones too low, so the real gap may be much wider than r²SCAN's, as it was by 1.5 to 2 eV in our tests of three dioxides.", "With spin–orbit coupling a gap in r²SCAN is usually too narrow, so it needn't be nearer the real one than the gap without.", "r²SCAN can choose the wrong magnetic order, or give one to a crystal that really has none."], "caution": "Some of these results are doubtful; see the notes after them.", "values": {"electron_mass_mₑ": 23, "electron_masses_by_direction_mₑ": {"in the ab plane": 34, "along c": 14}, "electron_density_of_states_mass_mₑ": 8.0, "effective_density_of_conduction_states_at_300_K_per_cm3": 5.7e+20, "conduction_bottom_at": "zone-boundary point k = (0, 1, 0.5)", "distance_to_the_next_conduction_band_of_its_spin_eV": 0.03, "distance_to_the_conduction_bottom_of_the_other_spin_eV": 1.25, "hole_mass_mₑ": 9.9, "hole_masses_by_direction_mₑ": {"in the ab plane": 9.7, "along c": 10}, "hole_density_of_states_mass_mₑ": 12, "effective_density_of_valence_states_at_300_K_per_cm3": 1.1e+21, "valence_top_at": "near k = (0.15, 0.32, 0.07)", "distance_to_the_next_valence_band_of_its_spin_eV": 0.0, "distance_to_the_valence_top_of_the_other_spin_eV": 0.34}, "structure": {"cell": {"a": 9.759, "c": 9.226}, "sites": [["Yb", "18f", 0.0387, 0.2518, 0.6429], ["Np", "3a", 0, 0, 0], ["O", "18f", 0.03, 0.2205, 0.3978], ["O", "18f", 0.0372, 0.1976, 0.886]], "relaxed_in": "r²SCAN", "starting_structure": "a guess, made by putting other elements into another crystal's structure, and relaxing or resizing it with learned potentials"}, "ground_state": {"method": "r²SCAN", "program": "dft", "energy_above_hull_meV_per_atom": 0, "magnetic_order": "ferromagnetic", "kind_of_order_is_decided_in_this_method": false}, "notes_on_the_results": {"notes": ["HSE06 puts the conduction bottom at zone-boundary point k = (0.5, 0.5, 0), so the electrons' masses may differ from these.", "The gap of these bands, 0.65 eV, is well under HSE06's, 3.64, so their edges may be other states than the real ones, or have other shapes.", "The remaining notes are on the crystal's structure and ground state.", "The magnetic order is undecided, since the lowest states are too close to rank with confidence."], "on_the_method": {"known_error": "We have no test on magnets or on bands as narrow as its electrons' and holes', whose masses depend strongly on the functional, and whose real carriers often hop as small polarons."}}, "run_times": {"this_property": ["r²SCAN single point with band energies, 9 runs (19 atoms, 160 k-points, spin-polarised): from 1.7 min (bands at 160 k-points) to 3.2 min (bands at 148 k-points) on 16 vCPUs (Intel Xeon), summing to 21 min.", "BoltzTraP2, band interpolation and Boltzmann transport (19 atoms, 21 bands, 382 irreducible k-points): 9 s on 4 vCPUs (AMD EPYC).", "Together these used 5.6 vCPU-hours."]}}